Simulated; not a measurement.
{"formula": "ZrGeF6", "space_group": "P2/c", "property": "lattice thermal conductivity", "of": {"temperature_K": 300}, "method": {"name": "the phonons' Boltzmann equation by relaxation times, with three-phonon and isotope scattering, and wave-like tunnelling between branches, on forces from r²SCAN+rVV10", "program": "The DFT code and phono3py 4.13, with our own scripts for the force constants", "known_error": "In our tests near 300 K, some in PBEsol, crystals that were too anharmonic for this method or had imaginary modes came out at 0.3 to 4 times the measured value."}, "notes": ["The crystal is taken as perfectly ordered, and any mixing of its elements on one kind of site, as in a solid solution, would usually lower the conductivity, and greatly if their masses differ widely.", "An element's sites are numbered in the order in which the structure lists them.", "Wavevectors q are in the reciprocal axes of the conventional cell.", "The remaining notes are on the crystal's structure and ground state.", "The gap of a halide in r²SCAN+rVV10 is typically 25 to 35% too narrow, by our tests."], "caution": "Some of these results are doubtful; see the notes after them.", "values": {"conductivity_W_per_m_K": null}, "structure": {"cell": {"a": 6.422, "b": 5.195, "c": 7.114, "beta": 118.74}, "sites": [["Zr", "2e", 0, 0.0363, 0.25], ["Ge", "2f", 0.5, 0.5902, 0.25], ["F", "4g", 0.105, 0.1963, 0.0173], ["F", "4g", 0.2424, 0.3112, 0.4174], ["F", "4g", 0.3256, 0.15, 0.8053]], "relaxed_in": "r²SCAN+rVV10", "starting_structure": "a guess, made by putting other elements into another crystal's structure, and relaxing or resizing it with learned potentials"}, "ground_state": {"method": "r²SCAN+rVV10", "program": "dft", "energy_above_hull_meV_per_atom": 18, "magnetic_order": "none"}, "notes_on_the_results": {"notes": ["The conductivity isn't settled, since the fitted force constants give imaginary phonons, among them a long sound wave of 7i cm⁻¹ at q = (0, 0, 1/7) (in the Brillouin zone of P2/c), moving the atoms mostly along b, with 44% of its kinetic energy on F (15% on F2 and 15% on F3), 30% on Zr and 26% on Ge, which may be the fit's error or a real instability.", "With the imaginary modes simply left out, phono3py gives 1.6 W/(m K) at 300 K, as a mean over directions, with principal values from 0.70 to 2.3. That is by relaxation times and tunnelling, and without four-phonon scattering. It may be far off, and counts as no value. In our test in DFT, five real crystals with modes of up to 110i cm⁻¹ came out at 0.3 to 1.9 times their measured conductivities.", "In its harmonic spectrum, by frozen waves, a mode at Γ or on the zone's boundary is too soft, beside the calculation's noise, to be sure of its frequency or that it's real.", "The remaining notes are on the crystal's structure and ground state.", "An estimate puts this formula's other structure higher. It rests on a stored DFT result in the DFT code's r²SCAN, shifted by a fit to the scale of the DFT code's r²SCAN+rVV10. Only the shift depends on a structure that a learned potential relaxed."]}, "run_times": {"this_property": ["Drawing of randomly displaced supercells: 2 s on 4 vCPUs (AMD EPYC).", "r²SCAN+rVV10 single point, 80 runs: from 4 s (48 atoms, 6 k-points) to 18 s (80 atoms, 2×2×2 k-mesh) on 16 vCPUs (AMD EPYC), summing to 12 min.", "r²SCAN+rVV10 single point, 10 runs: from 9 s (48 atoms, 4 k-points) to 13 s (64 atoms, 3 k-points) on 4 vCPUs (AMD EPYC), summing to 1.7 min.", "r²SCAN DFPT permittivity and Born charges with their ground state (16 atoms, 48 k-points, further k-points of its own for the field's response): 12 s on 16 vCPUs (AMD EPYC).", "phono3py, harmonic phonons, after a fit of force constants to given forces (16 atoms, 441 q-points): 2.5 min on 16 vCPUs (AMD EPYC).", "phono3py, phonon Boltzmann transport by relaxation times with three-phonon scattering, after a fit of force constants to given forces (16 atoms, 441 q-points): 3.6 min on 16 vCPUs (Intel Xeon).", "Together these used 5.0 vCPU-hours."]}}